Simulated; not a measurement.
{"formula": "CaYMgZn", "space_group": "P4mm", "property": "a calculation that gave no result", "of": {"calculation": "the spins' linear response", "settings": {"transition": "Curie", "functional": "r2SCAN"}}, "method": {"name": "the spins' linear response, for the crystal as relaxed in r²SCAN", "program": "dft"}, "caution": "The crystal's structure or ground state is in some doubt; see the notes after the results.", "structure": {"cell": {"a": 3.685, "c": 7.752}, "sites": [["Ca", "1a", 0, 0, 0], ["Y", "1a", 0, 0, 0.4476], ["Mg", "1b", 0.5, 0.5, 0.7125], ["Zn", "1b", 0.5, 0.5, 0.2423]], "relaxed_in": "r²SCAN", "starting_structure": "a calculated one from the Alexandria database"}, "ground_state": {"method": "r²SCAN", "program": "dft", "energy_above_hull_meV_per_atom": 41, "magnetic_order": "ferromagnetic", "kind_of_order_is_decided_in_this_method": false}, "notes_on_the_results": {"notes": ["The calculation in r²SCAN gave no ordering temperature. The order doesn't hold on the finer mesh, since some of its spins turn over, so there are no values.", "The remaining notes are on the crystal's structure and ground state.", "The magnetic order is undecided, since the lowest states are too close to rank with confidence. DFT often gives a metal weak moments that the real one lacks, so this one's may not be real."]}, "run_times": {"this_calculation": ["r²SCAN single point (4 atoms, 150 k-points, spin-polarised, light settings): 7 s on 4 vCPUs (AMD EPYC).", "r²SCAN single point with exchange couplings (4 atoms, 1,000 k-points, spin-polarised): 2.7 min on 16 vCPUs (AMD EPYC).", "Together these used 44 vCPU-minutes."]}}